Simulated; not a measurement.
{"material": "amorphous SiO₂/largely crystalline HfO₂ with an oxide layer of 75% La and 25% B", "family": "dipole layers between amorphous silica and largely crystalline hafnia", "design": {"dopant": "B", "codopant": "La", "share": 75}, "added_cations_1e14_per_cm2": {"B": 1.81, "La": 5.44}, "method": "Learned potentials made this structure. NEP89 quenched the two films, and PET-MAD relaxed them, and then, with every mass set to 25 u, melted the middle of the stack at 5000 K, held it at 3200 K for 4.5 ps, cooled it to 1400 K in 9 ps and then to 100 K, and relaxed it. r²SCAN at 500 eV (PAW, Γ point, dipole correction) then relaxed it for up to 12 steps, towards 0.12 eV/Å. Atoms tagged 0 stayed where the potentials put them, and those tagged 2 moved as one body. The undoped stacks' and crystalline oxides' values were calculated beforehand in the DFT code, with the same PAW files. A threshold shift is the vacuum step of a blank, which is the same stack with a layer of HfO₂, less this stack's.", "check_against_measurements": "This method missed its check: for six elements, differences between mean shifts were 0.32 V off, where 0.25 was allowed and predicting no change gives 0.44. That supports a large change's direction, and not its size. The other quantities are unchecked.", "limits": "There is no silicon channel, gate metal or fixed charge, and the layer was put at the interface by hand. The potentials have no explicit long-range electrostatics. PET-MAD's energies favour large dipoles more than r²SCAN's do, so it probably exaggerates differences between layers. The slab's free faces can set its gap. The melt's height is fixed by an assumed volume for each oxide, which the added thickness mostly repeats.", "note": "This is one small glass. Its step scatters from glass to glass by 0.6 to 1.2 V, depending on the layer, so only the mean of many is a prediction. A state's shares are as the DFT code divides it among the atoms, and another division would give other shares.", "zero_of_the_shifts": "The blank only adds HfO₂ to HfO₂, which should shift nothing, yet its vacuum step lies 0.26 ± 0.05 V from that of the stack with no layer, for an unknown cause. So the zero of these shifts is unsure by about that much, and those from the blank were mostly more negative than the measured ones.", "threshold_shift_of_all_cells_V": {"mean": -0.609, "standard_error": 0.068, "cells": 127, "mean_from_the_stack_with_no_layer": -0.345}, "r2SCAN": {"vacuum_step_hafnia_less_silica_eV": 0.125, "slab_gap_eV": 4.0, "highest_filled_state_shares": {"O": 0.93, "Si": 0.0, "Hf": 0.01, "B": 0.01, "La": 0.05}, "lowest_empty_state_shares": {"O": 0.63, "Si": 0.31, "Hf": 0.0, "B": 0.0, "La": 0.06}, "threshold_shift_V": -1.675, "largest_force_left_eV_per_angstrom": 0.07, "dopants": {"B": {"effective_coordination_number": 2.97, "oxygen_bond_angstrom": 1.369, "share_of_its_oxygens_on_Si": 0.0, "share_of_its_oxygens_on_Hf": 0.83}, "La": {"effective_coordination_number": 5.86, "oxygen_bond_angstrom": 2.443, "share_of_its_oxygens_on_Si": 0.39, "share_of_its_oxygens_on_Hf": 0.61}}, "Si_O_Si_bridges": 43, "oxygens_on_one_Si": 9, "O_O_bonds": 0}, "structure_from_the_learned_potentials": {"cell_angstrom": [10.5, 10.5, 29.0], "elements": "O O Si O O O O O O O Si O O O Si Si O O Si Si O O Si Si O O Si O Si Si O Si Si Si Si Si O Si Si O Si O Si O O O O O Si O O O O O O Si O O O O O O O Si O O Si O O O O O Hf O O Hf O O O O O Hf Hf Hf O Hf O O O O Hf O O O Hf O O Hf Hf O O O O O O O Hf O O O Hf Hf Hf O O O O O O O O Hf O O O Hf Hf Hf O Hf O Hf O O Hf O O O O Hf Hf Hf O O O O B La O La La La O O O O O B La La O O O O", "tags": "01011101001011010000100101111100011100000000010100001111011111011111100021121221221111222221221111221121121221112112212122112112122221121122122111111111111111111111", "positions_angstrom": [[8.918, 8.432, 8.302], [3.213, 0.136, 12.121], [9.775, 1.052, 7.069], [7.985, 10.055, 10.123], [9.228, 7.406, 10.752], [5.637, 0.469, 10.964], [4.837, 8.443, 7.9], [10.41, 5.605, 12.706], [6.283, 1.078, 8.516], [0.777, 1.049, 6.481], [5.646, 7.323, 11.155], [5.702, 6.305, 5.472], [0.694, 0.391, 10.983], [2.726, 6.281, 11.6], [7.134, 6.383, 6.344], [1.548, 10.252, 12.212], [3.78, 4.45, 5.217], [2.109, 9.531, 5.356], [1.842, 8.138, 6.198], [5.511, 2.351, 7.871], [7.73, 2.49, 16.243], [2.535, 3.349, 7.171], [4.111, 5.93, 5.868], [8.662, 3.509, 10.381], [6.579, 3.515, 7.648], [1.4, 8.713, 12.334], [0.356, 1.531, 9.914], [4.56, 4.313, 11.656], [9.084, 6.244, 11.96], [8.316, 8.436, 9.83], [4.159, 5.885, 7.492], [8.142, 3.76, 7.37], [2.794, 3.078, 8.74], [1.409, 2.051, 14.175], [3.501, 5.21, 10.806], [10.441, 4.574, 14.042], [8.94, 2.442, 6.769], [2.239, 0.499, 6.055], [9.228, 8.556, 6.712], [8.087, 7.658, 5.942], [5.133, 6.892, 8.335], [8.111, 5.044, 6.345], [3.501, 2.99, 5.906], [4.367, 2.756, 8.939], [4.866, 2.257, 6.396], [10.093, 2.774, 10.641], [2.849, 6.98, 5.549], [5.953, 6.293, 12.31], [3.508, 9.333, 8.23], [3.264, 0.193, 7.336], [6.653, 6.576, 7.886], [2.259, 8.384, 7.767], [6.815, 7.828, 10.166], [4.755, 6.472, 9.93], [1.142, 0.54, 13.585], [4.336, 10.026, 11.132], [0.204, 7.961, 6.254], [2.691, 4.442, 9.646], [7.58, 2.244, 10.571], [4.105, 5.496, 14.035], [4.831, 8.59, 11.721], [8.969, 4.47, 14.717], [8.663, 4.085, 8.881], [6.925, 0.817, 10.023], [3.547, 9.763, 9.753], [8.424, 4.814, 11.337], [5.254, 4.96, 13.049], [1.776, 2.004, 9.313], [6.224, 0.532, 14.139], [9.102, 10.183, 6.46], [2.8, 1.732, 5.124], [9.939, 0.973, 8.689], [10.249, 8.127, 23.45], [5.02, 10.168, 20.061], [8.527, 2.872, 20.024], [6.748, 2.879, 23.452], [1.578, 5.457, 20.248], [1.502, 4.173, 23.824], [3.249, 1.404, 22.062], [3.564, 7.516, 18.668], [10.247, 9.379, 21.866], [3.249, 2.878, 23.45], [5.01, 1.078, 18.168], [10.219, 9.518, 19.751], [10.499, 7.85, 14.793], [8.448, 6.676, 18.244], [8.499, 1.734, 23.876], [3.249, 6.655, 22.064], [6.75, 6.654, 22.064], [8.497, 9.422, 23.824], [8.499, 5.542, 22.351], [8.416, 0.164, 20.216], [10.25, 6.657, 22.06], [1.498, 1.732, 23.874], [7.177, 4.518, 15.99], [1.345, 2.979, 19.856], [3.355, 10.261, 17.973], [10.178, 4.083, 19.647], [3.249, 8.128, 23.451], [4.998, 1.732, 23.876], [1.531, 0.075, 20.198], [9.967, 2.859, 18.006], [10.248, 1.405, 22.063], [9.949, 0.21, 18.175], [9.54, 7.942, 16.88], [4.999, 6.982, 23.876], [8.451, 7.936, 14.9], [6.748, 9.378, 21.867], [10.248, 4.129, 21.87], [10.28, 5.716, 18.334], [6.918, 9.279, 19.653], [8.387, 1.64, 18.382], [6.75, 8.127, 23.451], [3.655, 8.514, 15.082], [6.415, 2.453, 18.759], [4.994, 4.173, 23.825], [8.495, 4.174, 23.826], [7.587, 6.542, 16.102], [6.749, 1.405, 22.064], [1.218, 8.202, 19.459], [8.501, 6.982, 23.876], [4.999, 0.292, 22.351], [8.746, 8.153, 19.637], [6.847, 0.01, 18.058], [3.248, 4.128, 21.866], [3.137, 4.02, 19.769], [6.846, 4.13, 19.766], [1.497, 0.292, 22.349], [5.003, 4.946, 20.164], [4.998, 5.542, 22.352], [4.998, 9.422, 23.824], [8.497, 0.293, 22.351], [6.748, 4.127, 21.868], [2.752, 4.812, 17.925], [3.101, 9.218, 19.644], [1.497, 9.423, 23.822], [2.912, 2.474, 13.818], [7.565, 4.814, 17.969], [3.249, 9.377, 21.867], [10.249, 2.878, 23.452], [1.723, 6.513, 18.44], [1.498, 5.543, 22.352], [1.497, 6.982, 23.876], [8.357, 10.034, 14.469], [8.313, 7.032, 13.142], [1.272, 4.983, 14.82], [6.967, 9.991, 14.589], [5.038, 7.379, 16.653], [8.428, 5.47, 20.211], [3.911, 0.195, 14.741], [1.44, 1.507, 18.067], [8.145, 2.05, 14.141], [0.138, 2.954, 13.594], [1.407, 1.963, 15.78], [3.728, 2.285, 19.075], [6.571, 7.665, 18.491], [5.327, 5.022, 16.421], [0.208, 7.722, 16.148], [2.185, 7.079, 13.747], [3.395, 3.892, 15.724], [1.404, 7.345, 16.62], [6.511, 8.825, 15.154], [4.517, 1.725, 16.365], [6.324, 4.041, 13.878]]}, "structure_after_r2SCAN": {"cell_angstrom": [10.5, 10.5, 29.0], "elements": "O O Si O O O O O O O Si O O O Si Si O O Si Si O O Si Si O O Si O Si Si O Si Si Si Si Si O Si Si O Si O Si O O O O O Si O O O O O O Si O O O O O O O Si O O Si O O O O O Hf O O Hf O O O O O Hf Hf Hf O Hf O O O O Hf O O O Hf O O Hf Hf O O O O O O O Hf O O O Hf Hf Hf O O O O O O O O Hf O O O Hf Hf Hf O Hf O Hf O O Hf O O O O Hf Hf Hf O O O O B La O La La La O O O O O B La La O O O O", "tags": "01011101001011010000100101111100011100000000010100001111011111011111100021121221221111222221221111221121121221112112212122112112122221121122122111111111111111111111", "positions_angstrom": [[8.918, 8.432, 8.302], [3.184, 0.247, 12.082], [9.775, 1.052, 7.069], [7.967, 10.066, 10.104], [9.21, 7.401, 10.678], [5.621, 0.518, 10.948], [4.837, 8.443, 7.9], [10.297, 5.706, 12.676], [6.283, 1.078, 8.516], [0.777, 1.049, 6.481], [5.581, 7.369, 11.127], [5.702, 6.305, 5.472], [0.646, 0.412, 10.931], [2.563, 6.36, 11.516], [7.134, 6.383, 6.344], [1.534, 10.352, 12.159], [3.78, 4.45, 5.217], [2.109, 9.531, 5.356], [1.842, 8.138, 6.198], [5.511, 2.351, 7.871], [7.516, 2.778, 16.17], [2.535, 3.349, 7.171], [4.111, 5.93, 5.868], [8.656, 3.523, 10.382], [6.579, 3.515, 7.648], [1.402, 8.816, 12.271], [0.347, 1.57, 9.893], [4.399, 4.362, 11.618], [8.977, 6.291, 11.904], [8.285, 8.448, 9.814], [4.159, 5.885, 7.492], [8.142, 3.76, 7.37], [2.794, 3.078, 8.74], [1.283, 2.254, 14.012], [3.34, 5.256, 10.784], [10.243, 4.694, 14.022], [8.94, 2.442, 6.769], [2.239, 0.499, 6.055], [9.228, 8.556, 6.712], [8.087, 7.658, 5.942], [5.133, 6.892, 8.335], [8.111, 5.044, 6.345], [3.501, 2.99, 5.906], [4.367, 2.756, 8.939], [4.866, 2.257, 6.396], [10.106, 2.826, 10.612], [2.849, 6.98, 5.549], [5.818, 6.32, 12.275], [3.508, 9.333, 8.23], [3.264, 0.193, 7.336], [6.653, 6.576, 7.886], [2.259, 8.384, 7.767], [6.78, 7.847, 10.151], [4.7, 6.532, 9.906], [1.102, 0.698, 13.483], [4.312, 10.088, 11.135], [0.204, 7.961, 6.254], [2.625, 4.466, 9.584], [7.588, 2.248, 10.578], [3.912, 5.63, 13.968], [4.808, 8.652, 11.705], [8.734, 4.671, 14.583], [8.663, 4.085, 8.881], [6.916, 0.828, 10.025], [3.546, 9.795, 9.741], [8.354, 4.82, 11.32], [5.046, 5.044, 13.001], [1.777, 2.001, 9.293], [5.83, 0.739, 13.934], [9.102, 10.183, 6.46], [2.8, 1.732, 5.124], [9.939, 0.973, 8.689], [9.984, 8.708, 23.206], [4.745, 10.753, 19.825], [8.29, 3.414, 19.826], [6.484, 3.46, 23.208], [1.343, 6.059, 19.986], [1.237, 4.753, 23.58], [2.984, 1.984, 21.819], [3.302, 8.107, 18.478], [9.982, 9.959, 21.622], [2.984, 3.458, 23.206], [4.772, 1.592, 17.971], [9.938, 10.06, 19.531], [10.194, 8.158, 14.503], [8.187, 7.171, 18.007], [8.234, 2.314, 23.632], [2.984, 7.235, 21.82], [6.485, 7.234, 21.82], [8.232, 10.003, 23.58], [8.234, 6.122, 22.108], [8.139, 0.694, 19.99], [9.985, 7.237, 21.816], [1.233, 2.312, 23.63], [7.02, 4.804, 15.87], [1.13, 3.593, 19.627], [3.088, 10.819, 17.731], [9.914, 4.635, 19.412], [2.984, 8.708, 23.207], [4.733, 2.312, 23.632], [1.257, 0.649, 19.961], [9.72, 3.391, 17.798], [9.983, 1.986, 21.82], [9.655, 0.723, 17.942], [9.191, 8.443, 16.566], [4.734, 7.562, 23.632], [8.146, 8.204, 14.638], [6.483, 9.958, 21.624], [9.983, 4.709, 21.626], [10.033, 6.26, 18.087], [6.659, 9.78, 19.421], [8.13, 2.145, 18.189], [6.485, 8.707, 23.207], [3.414, 8.627, 14.998], [6.136, 2.932, 18.652], [4.73, 4.753, 23.581], [8.23, 4.754, 23.582], [7.342, 6.843, 15.898], [6.484, 1.985, 21.82], [0.955, 8.789, 19.217], [8.236, 7.562, 23.632], [4.734, 0.872, 22.107], [8.495, 8.696, 19.346], [6.587, 0.495, 17.851], [2.984, 4.708, 21.622], [2.893, 4.654, 19.477], [6.598, 4.64, 19.565], [1.232, 0.873, 22.105], [4.758, 5.504, 19.917], [4.734, 6.123, 22.108], [4.733, 10.002, 23.58], [8.232, 0.874, 22.107], [6.483, 4.707, 21.624], [2.628, 5.556, 17.65], [2.836, 9.784, 19.423], [1.232, 10.003, 23.578], [2.699, 2.826, 13.582], [7.423, 5.229, 17.797], [2.984, 9.957, 21.623], [9.984, 3.458, 23.208], [1.44, 7.115, 18.191], [1.233, 6.123, 22.108], [1.232, 7.562, 23.632], [7.984, 10.257, 14.067], [8.109, 7.131, 12.964], [1.018, 5.129, 14.871], [6.598, 10.196, 14.305], [4.771, 7.539, 16.554], [8.168, 6.034, 19.979], [3.562, 0.357, 14.822], [1.144, 2.024, 17.916], [7.749, 2.248, 14.01], [-0.091, 3.073, 13.577], [1.432, 2.064, 15.61], [3.423, 3.034, 18.437], [6.31, 8.126, 18.293], [5.165, 5.216, 16.314], [-0.123, 8.206, 15.863], [1.97, 7.182, 13.722], [3.238, 4.065, 15.704], [1.076, 7.945, 16.39], [6.204, 9.051, 14.942], [4.5, 2.031, 16.086], [6.115, 4.132, 13.82]]}, "run_times": ["melt and quench of 2 cells with the learned potential PET-MAD, 64 runs (164 atoms): 2,073 to 5,187 s each on 4 vCPUs (AMD EPYC, Intel Xeon).", "r²SCAN relaxation, 127 runs (164 atoms): 141 to 1,256 s each on 16 vCPUs (AMD EPYC, Intel Xeon).", "HSE06 single point, 4 runs (164 atoms): 614 to 1,033 s each on 16 vCPUs (Intel Xeon)."]}